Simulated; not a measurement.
{"formula": "YPdF5", "space_group": "P-1", "property": "electronic permittivity and Born charges", "method": {"name": "HSE06 perturbation theory, with the ions held, on the structure from r²SCAN", "program": "dft", "known_error": "In our tests of HSE06 on 19 crystals without moments, the electronic permittivity was typically 2% from the measured one, and at worst 35% too low."}, "notes": ["The indices and the reflectance, at normal incidence, hold well below the gap and above the vibrations, and the polarisability is by Clausius and Mossotti's relation. A single permittivity is a mean over directions, and the single index and the reflectance follow from the mean electronic permittivity. The principal indices are listed lowest first, and the birefringence is their spread.", "Tensors have x along a and y in the plane of a and b, and a Born tensor is that of the atom at its site's listed position, with a row for each direction of the field. An element's sites are numbered in the structure's order.", "The structure's stability wasn't tested in HSE06.", "The remaining notes are on the crystal's structure and ground state.", "In our tests on compounds of Rh, Ir, Pd, Pt or Au with oxygen or a halogen, the gap in r²SCAN was typically 30 to 50% narrower than HSE06's, which may itself be too wide."], "values": {"electronic_permittivity": 2.28, "refractive_index": 1.51, "principal_refractive_indices": [1.429, 1.54, 1.562], "birefringence": 0.133, "reflectance_below_the_gap": 0.041, "electronic_polarisability_Å3_per_formula_unit": 8.24, "electronic_permittivity_tensor": [[2.21, -0.16, -0.06], [-0.16, 2.22, -0.03], [-0.06, -0.03, 2.42]], "born_charges_e": [{"site": "Y", "mean": 3.92, "tensor": [[3.77, -0.36, -0.38], [-0.05, 3.88, 0.23], [-0.06, -0.36, 4.11]]}, {"site": "Pd", "mean": 1.87, "tensor": [[1.67, -0.82, -0.13], [-0.92, 1.43, -0.28], [-0.26, -0.04, 2.52]]}, {"site": "F1", "mean": -1.29, "tensor": [[-2.35, 0, 0.02], [-0.02, -0.75, -0.08], [-0.01, -0.02, -0.77]]}, {"site": "F2", "mean": -1.13, "tensor": [[-0.56, 0.16, -0.22], [0.13, -1.27, 0.72], [-0.21, 0.81, -1.56]]}, {"site": "F3", "mean": -1.12, "tensor": [[-0.99, 0.43, 0.46], [0.36, -1.01, -0.65], [0.38, -0.6, -1.36]]}]}, "structure": {"cell": {"a": 4.328, "b": 5.084, "c": 5.772, "alpha": 91.44, "beta": 99.17, "gamma": 112.69}, "sites": [["Y", "1a", 0, 0, 0], ["Pd", "1g", 0, 0.5, 0.5], ["F", "1d", 0.5, 0, 0], ["F", "2i", 0.1348, 0.3835, 0.8108], ["F", "2i", 0.1769, 0.2512, 0.3439]], "relaxed_in": "r²SCAN", "starting_structure": "a calculated one from the Alexandria database"}, "ground_state": {"method": "r²SCAN", "program": "dft", "energy_above_hull_meV_per_atom": 117, "magnetic_order": "none"}, "run_times": {"this_property": ["HSE06 single point (7 atoms, 48 k-points): 20 s on 16 vCPUs (Intel Xeon).", "HSE06 DFPT permittivity and Born charges with their ground state (7 atoms, 48 k-points, 4×4×4 k-mesh for the field's response in a reduced basis, 18-point k-mesh for the exact exchange in that response): 18 min on 16 vCPUs (Intel Xeon).", "Together these used 4.8 vCPU-hours."]}}